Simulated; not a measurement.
{"formula": "Al2GeO5", "space_group": "Cmcm", "property": "spin–orbit splittings at the band edges", "method": {"name": "r²SCAN with spin–orbit coupling", "program": "dft", "known_error": "In our tests on 11 semiconductors with no atom heavier than tellurium, r²SCAN's split-off energies were typically 5% under the measured ones (in Carrier and Wei, arXiv:cond-mat/0403409), while its gaps are usually too narrow, and its spin splittings have had only one test against measurement (Sakano et al., arXiv:1205.3005)."}, "notes": ["The bands, and so the gap, were made self-consistent with spin–orbit coupling, with no atom moved.", "The crystal has an inversion, which with time reversal keeps every level twofold, so no band's spins are split.", "The remaining notes are on the crystal's structure and ground state.", "The gap in r²SCAN is typically 20 to 30% too narrow, by our tests."], "caution": "The crystal's structure or ground state is in some doubt; see the notes after the results.", "values": {"r²SCAN_gap_without_the_coupling_eV": 4.88, "r²SCAN_gap_with_the_coupling_eV": 4.88, "valence_top_at": "Γ", "conduction_bottom_at": "Γ", "valence_spin_splitting_meV": 0, "valence_spin_splitting_coefficient_α_eV_Å": 0, "conduction_spin_splitting_meV": 0, "conduction_spin_splitting_coefficient_α_eV_Å": 0}, "structure": {"cell": {"a": 3.58, "b": 9.339, "c": 9.429}, "sites": [["Al", "8f", 0, 0.1371, 0.0617], ["Ge", "4c", 0, 0.8165, 0.25], ["O", "4c", 0, 0.2464, 0.25], ["O", "8f", 0, 0.0497, 0.6145], ["O", "8f", 0, 0.3121, 0.5782]], "relaxed_in": "r²SCAN", "starting_structure": "a calculated one from the Alexandria database"}, "ground_state": {"method": "r²SCAN", "program": "dft", "energy_above_hull_meV_per_atom": 58, "magnetic_order": "none"}, "notes_on_the_results": {"notes": ["Without the coupling, neither edge is a threefold level that lies clear of the other bands, so no split-off energy is given.", "The remaining notes are on the crystal's structure and ground state.", "The crystal lies 58 meV per atom above another structure of this formula, one built by analogy with a form of Al₂SiO₅, in space group P-1."]}, "run_times": {"this_property": ["r²SCAN+SOC single point with band energies (16 atoms, 80 k-points, with a search for the band edges over many further k-points): 16 s on 16 vCPUs (AMD EPYC)."]}}